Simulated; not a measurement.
{"material": "amorphous C₃₈Si₃₇H₂₅ at 1.793 g/cm³", "family": "covalent amorphous films", "design": {"base": "Si", "second": "H", "second_percent": 25, "third": "C", "third_percent": 38, "fourth": null, "fourth_percent": 0, "packing": 75}, "nominal_atomic_percent": {"C": 38.0, "H": 25.0, "Si": 37.0}, "method": "One cell of this glass, which learned potentials quenched from the melt and DFT then relaxed. One cell's values scatter about the glass's. Springs hindered gas molecules from forming while it was hot, and where there is Si they also hinder any O from bonding to C or H. The density is an input. So fast a quench leaves far more dangling bonds than a real film has, and the composition may really crystallise or unmix. VASP then calculated the cells in r²SCAN+rVV10 at one k-point, without spin. A cell counts as relaxed if no force is over 0.15 eV/Å. A learned potential proposes how the ions follow a strain or a field, and directions in which it slides are pinned. That can leave one cell's modulus a fifth too high. The moduli are Voigt's averages, an upper bound. Neighbours are counted within 0.4 Å of the sum of their covalent radii but not across four-membered rings, and their means are over the atoms other than hydrogen. The mean bond length averages each kind of bond's median, and leaves out bonds to hydrogen. The formation energy is from the elements' crystals and molecules, whose runs had their own cutoff and k-meshes, with no correction. The electrons' responses are plain r²SCAN's. The spectrum is of independent electrons on a finer mesh, with the empty bands raised by HSE06's shift. The index is at 633 nm, from ε∞ in a finite field, with that spectrum's dispersion. A defect's absorption can pull a cell's index below √ε∞.", "check_against_measurements": {"summary": "Against measurements on deposited films, at their measured densities, this method's mean error, and its root-mean-square error in a change, were: Young's modulus 15% high and 31% (9 cases, and 4 with no value); index 31% high and 76% (10 cases, and 7 with no value); dielectric constant κ 4% low and 23% (13 cases, and 1 with no value). Over amorphous materials of all sorts, they were 1% high and 2% for 50 bond lengths, and 1% high and 13% for 53 coordination numbers. The index did no better than predicting no change. No formation energy or thermal conductivity was compared.", "properties": {"Young's modulus": {"bar": "missed, with an error in a change of 31%, against a bar of 22% and 143% for predicting no change", "least_change_taken_as_resolved": "37%"}, "dielectric constant κ": {"bar": "missed, with an error in a change of 23%, against a bar of 15% and 40% for predicting no change", "least_change_taken_as_resolved": "27%"}, "mean bond length": {"bar": "missed, with an error in a change of 2.7% among films, against a bar of 2% and 22% for predicting no change", "least_change_taken_as_resolved": "4%"}, "mean coordination number": {"bar": "missed, with an error in a change of 13% (15% among films), against a bar of 10% and 69% for predicting no change", "least_change_taken_as_resolved": "17%"}}, "failed": {"refractive index": "an error in a change of 76%, against a bar of 3.5% and 18% for predicting no change"}}, "atoms_in_the_cell": {"C": 45, "H": 30, "Si": 44}, "density_g_per_cm3": 1.793, "youngs_modulus_gpa": 90.731, "mean_coordination": 3.91, "mean_bond_length_angstrom": 1.902, "formation_energy_ev_per_atom": 0.129, "pressure_gpa": -0.878, "bulk_modulus_gpa": 53.081, "shear_modulus_gpa": 37.334, "hse06_gap_between_levels_at_gamma_ev": 0.167, "failures": ["It gave no response to a field. Its gap in r²SCAN is under 0.25 eV, which is too narrow for a finite field."], "structure_from_the_learned_potential": {"cubic_cell_side_angstrom": 11.871, "positions_angstrom": {"C": [[6.623, 1.801, 0.035], [11.053, 8.272, 2.757], [9.498, 3.215, 0.507], [9.09, 5.696, 10.371], [2.437, 2.466, 3.799], [0.463, 6.233, 4.594], [2.577, 3.696, 0.894], [1.161, 6.326, 1.513], [2.608, 5.68, 10.556], [2.01, 7.781, 6.844], [2.845, 11.72, 9.081], [11.792, 6.771, 9.752], [0.006, 0.573, 4.024], [5.115, 2.691, 2.13], [0.092, 3.975, 10.956], [0.269, 9.853, 8.702], [10.25, 4.011, 8.518], [0.156, 9.464, 5.25], [2.35, 7.873, 3.829], [7.759, 3.172, 9.896], [2.51, 2.746, 9.88], [2.739, 2.231, 6.997], [0.812, 1.483, 1.248], [3.208, 5.107, 5.812], [0.033, 3.717, 2.512], [2.945, 10.861, 4.286], [2.228, 10.63, 1.309], [0.908, 11.836, 10.936], [3.765, 1.034, 11.801], [1.324, 11.331, 6.649], [3.965, 6.453, 1.371], [2.468, 8.814, 10.628], [11.723, 8.755, 11.863], [4.264, 4.693, 8.337], [1.089, 4.483, 8.103], [5.32, 6.942, 10.745], [0.117, 1.547, 8.617], [5.098, 1.7, 9.012], [5.244, 11.27, 1.922], [10.257, 5.853, 0.919], [10.113, 2.019, 11.352], [6.406, 8.196, 1.527], [6.971, 5.151, 1.038], [4.979, 3.872, 11.098], [2.269, 7.073, 7.965]], "H": [[5.716, 2.585, 3.037], [4.646, 2.885, 5.221], [6.596, 8.05, 2.592], [5.364, 6.706, 6.752], [4.85, 8.783, 4.835], [0.182, 2.813, 6.092], [11.558, 5.778, 5.203], [6.237, 7.148, 10.176], [10.228, 3.493, 7.551], [9.79, 8.793, 9.877], [11.192, 0.083, 3.326], [5.34, 11.222, 10.364], [11.104, 9.557, 0.403], [10.12, 7.925, 3.211], [4.993, 9.362, 9.697], [3.586, 11.517, 4.882], [6.028, 4.499, 6.06], [7.354, 8.487, 1.06], [2.364, 4.963, 3.288], [8.891, 6.766, 10.259], [11.264, 0.921, 4.86], [7.767, 5.176, 7.966], [10.416, 11.564, 7.172], [10.952, 6.279, 7.097], [10.923, 9.325, 2.513], [10.966, 9.736, 5.287], [9.255, 4.386, 2.998], [10.552, 11.498, 0.854], [7.229, 5.204, 2.103], [5.991, 11.205, 2.72]], "Si": [[1.709, 9.11, 0.497], [4.939, 5.285, 6.671], [2.65, 5.29, 7.59], [1.679, 10.411, 9.839], [1.836, 7.191, 9.814], [5.072, 9.47, 1.192], [4.429, 5.369, 10.137], [11.719, 11.634, 7.88], [8.286, 2.248, 11.344], [3.184, 3.114, 5.332], [0.433, 8.048, 4.093], [10.913, 5.575, 11.011], [10.251, 4.2, 1.903], [0.918, 2.763, 7.378], [6.028, 3.555, 0.708], [1.555, 1.187, 9.729], [4.384, 0.416, 10.03], [1.559, 4.279, 9.916], [3.835, 2.834, 8.491], [5.665, 6.611, 0.743], [2.074, 0.325, 0.485], [8.667, 5.07, 0.155], [3.512, 10.803, 2.497], [10.944, 2.792, 9.824], [2.196, 6.602, 5.232], [11.426, 7.264, 1.226], [2.596, 7.461, 2.014], [0.798, 2.021, 3.075], [6.105, 2.617, 10.161], [3.497, 2.821, 11.402], [11.257, 8.573, 9.993], [2.627, 0.426, 7.393], [0.777, 3.288, 0.782], [11.427, 5.516, 8.272], [0.998, 9.421, 6.954], [3.593, 9.123, 4.14], [8.549, 4.517, 9.055], [3.37, 3.09, 2.439], [5.266, 1.037, 1.025], [4.369, 8.629, 10.822], [0.929, 5.264, 3.025], [1.111, 11.11, 4.826], [11.348, 0.694, 0.192], [2.618, 5.528, 0.555]]}}, "structure_relaxed_by_dft": {"cubic_cell_side_angstrom": 11.871, "positions_angstrom": {"C": [[6.627, 1.815, 0.046], [11.076, 8.307, 2.744], [9.424, 3.263, 0.532], [9.068, 5.672, 10.371], [2.421, 2.459, 3.812], [0.467, 6.228, 4.581], [2.581, 3.705, 0.904], [1.166, 6.357, 1.499], [2.609, 5.674, 10.545], [2.039, 7.793, 6.845], [2.849, 11.705, 9.081], [11.783, 6.766, 9.747], [11.848, 0.581, 4.038], [5.106, 2.704, 2.15], [0.093, 3.963, 10.961], [0.246, 9.849, 8.707], [10.258, 4.004, 8.508], [0.156, 9.455, 5.263], [2.36, 7.878, 3.849], [7.756, 3.134, 9.878], [2.525, 2.74, 9.889], [2.763, 2.217, 7.0], [0.822, 1.457, 1.267], [3.215, 5.098, 5.811], [0.027, 3.72, 2.489], [2.926, 10.902, 4.333], [2.282, 10.567, 1.318], [0.918, 11.822, 10.948], [3.765, 1.027, 11.807], [1.296, 11.342, 6.672], [3.964, 6.476, 1.355], [2.472, 8.802, 10.602], [11.73, 8.767, 11.849], [4.278, 4.681, 8.338], [1.098, 4.47, 8.096], [5.312, 6.928, 10.735], [0.126, 1.538, 8.619], [5.122, 1.684, 9.035], [5.256, 11.265, 1.919], [10.274, 5.874, 0.917], [10.127, 1.96, 11.309], [6.384, 8.225, 1.48], [6.968, 5.175, 1.055], [4.983, 3.868, 11.115], [2.279, 7.069, 7.972]], "H": [[5.729, 2.59, 3.045], [4.663, 2.884, 5.198], [6.584, 8.089, 2.55], [5.37, 6.705, 6.769], [4.809, 8.804, 4.968], [0.189, 2.806, 6.077], [11.549, 5.768, 5.174], [6.23, 7.13, 10.161], [10.254, 3.482, 7.536], [9.771, 8.808, 9.886], [11.163, 0.09, 3.332], [5.312, 11.171, 10.369], [11.125, 9.578, 0.399], [10.145, 7.958, 3.216], [4.997, 9.329, 9.61], [3.56, 11.583, 4.917], [6.031, 4.512, 6.018], [7.328, 8.525, 0.998], [2.372, 4.958, 3.257], [8.893, 6.747, 10.229], [11.227, 0.926, 4.877], [7.766, 5.151, 7.951], [10.379, 11.561, 7.18], [10.968, 6.292, 7.085], [10.947, 9.369, 2.515], [10.959, 9.708, 5.292], [9.28, 4.432, 3.024], [10.554, 11.481, 0.859], [7.222, 5.242, 2.125], [6.021, 11.14, 2.699]], "Si": [[1.708, 9.103, 0.441], [4.946, 5.282, 6.666], [2.657, 5.286, 7.586], [1.671, 10.406, 9.819], [1.831, 7.178, 9.795], [5.064, 9.51, 1.107], [4.426, 5.35, 10.132], [11.687, 11.632, 7.882], [8.312, 2.237, 11.38], [3.196, 3.102, 5.337], [0.433, 8.055, 4.1], [10.912, 5.563, 10.998], [10.249, 4.227, 1.903], [0.927, 2.749, 7.371], [6.016, 3.577, 0.742], [1.564, 1.18, 9.734], [4.371, 0.39, 10.051], [1.559, 4.267, 9.909], [3.839, 2.828, 8.486], [5.691, 6.621, 0.721], [2.085, 0.295, 0.495], [8.667, 5.12, 0.183], [3.53, 10.777, 2.55], [10.962, 2.778, 9.816], [2.197, 6.597, 5.25], [11.415, 7.301, 1.212], [2.614, 7.429, 2.077], [0.77, 2.024, 3.091], [6.092, 2.615, 10.217], [3.491, 2.823, 11.423], [11.24, 8.578, 9.988], [2.627, 0.417, 7.388], [0.786, 3.267, 0.78], [11.435, 5.505, 8.255], [1.007, 9.43, 6.962], [3.59, 9.151, 4.199], [8.555, 4.491, 9.036], [3.355, 3.101, 2.46], [5.266, 1.048, 1.045], [4.378, 8.629, 10.759], [0.923, 5.272, 3.009], [1.078, 11.124, 4.849], [11.357, 0.678, 0.198], [2.592, 5.543, 0.525]]}}, "run_times": ["melt and quenches on learned NEPs in LAMMPS, and an anneal on PET-MAD-S 1.6, 6 runs (119 to 121 atoms): 5,315 to 5,813 s each on 4 vCPUs (AMD EPYC).", "r²SCAN+rVV10 relaxation in VASP, 6 runs (119 to 121 atoms): 696 to 1,643 s each on 16 vCPUs (AMD EPYC, Intel Xeon).", "r²SCAN response to a field in VASP, 2 runs (120 to 121 atoms): 746 to 1,834 s each on 16 vCPUs (AMD EPYC, Intel Xeon).", "r²SCAN response to a field in VASP (again, by damped steps, as the Born charges had missed their sum rule), 2 runs (120 to 121 atoms): 1,378 to 4,973 s each on 16 vCPUs (AMD EPYC, Intel Xeon).", "r²SCAN+rVV10 force constants in VASP, 2 runs (120 to 121 atoms): 771 to 1,187 s each on 16 vCPUs (AMD EPYC, Intel Xeon).", "r²SCAN+rVV10 elastic constants in VASP, 6 runs (119 to 121 atoms): 1,138 to 2,838 s each on 16 vCPUs (AMD EPYC, Intel Xeon).", "HSE06 levels in VASP, 4 runs (119 to 121 atoms): 129 to 1,178 s each on 16 vCPUs (AMD EPYC, Intel Xeon).", "r²SCAN optical spectrum in VASP, 4 runs (119 to 121 atoms): 382 to 863 s each on 16 vCPUs (AMD EPYC, Intel Xeon).", "r²SCAN response to a field in VASP, with no result, 2 runs: 82 to 118 s each on 16 vCPUs (AMD EPYC, Intel Xeon)."]}